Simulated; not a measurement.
{"formula": "Ti3VSb2(PO4)6", "space_group": "R3", "property": "band gap and magnetic moments under pressure", "method": {"name": "r²SCAN+U (U = 1.4 eV on Ti and 1 eV on V), from cells of slightly less and more volume with the shape and atoms relaxed, at 0 K", "program": "dft", "known_error": "In our tests of r²SCAN on nine mostly stiff crystals without moments, the gap's dE/d ln V was on average 1.0 eV from the measured one and its dE/dP 7 meV per GPa, though a soft crystal's error per GPa can be many times that, and those tests say nothing of a magnet's slopes."}, "notes": ["The slopes leave out spin–orbit coupling, which can change them.", "The remaining notes are on the crystal's structure and ground state.", "In our tests on oxides, the gap in r²SCAN with a U missed measured ones by 0.5 eV on average, and was about as often too wide as too narrow.", "r²SCAN+U can choose the wrong magnetic order, or give one to a crystal that really has none."], "caution": "Some of these results are doubtful; see the notes after them.", "values": {"gap_slope_with_pressure_meV_per_GPa": 8.1, "gap_slope_with_log_volume_eV": -0.56, "least_direct_gap_slope_with_log_volume_eV": -0.58, "log_moment_slope_with_log_volume": 0.06, "hydrostatic_bulk_modulus_GPa": 69.7}, "structure": {"cell": {"a": 8.669, "c": 22.238}, "sites": [["Ti", "3a", 0, 0, 0], ["Ti", "3a", 0, 0, 0.2015], ["Ti", "3a", 0, 0, 0.5045], ["V", "3a", 0, 0, 0.7039], ["Sb", "3a", 0, 0, 0.3686], ["Sb", "3a", 0, 0, 0.8612], ["P", "9b", 0.0015, 0.7122, 0.0976], ["P", "9b", 0.0373, 0.3683, 0.2639], ["O", "9b", 0.019, 0.2097, 0.5404], ["O", "9b", 0.0208, 0.8088, 0.0387], ["O", "9b", 0.019, 0.8241, 0.1526], ["O", "9b", 0.0305, 0.8321, 0.7684], ["O", "9b", 0.1366, 0.442, 0.3215], ["O", "9b", 0.1589, 0.4864, 0.9219], ["O", "9b", 0.1703, 0.6839, 0.0987], ["O", "9b", 0.1756, 0.4837, 0.5983]], "relaxed_in": "r²SCAN+U (U = 1.4 eV on Ti and 1 eV on V)", "starting_structure": "a calculated one from the Alexandria database"}, "ground_state": {"method": "r²SCAN+U", "program": "dft", "energy_above_hull_meV_per_atom": 83, "band_gap_eV": 0.34, "band_gap_with_spin_orbit_eV": 0.32, "magnetic_order": "ferrimagnetic", "kind_of_order_is_decided_in_this_method": false}, "notes_on_the_results": {"notes": ["With 1% less and more volume (steps of 0.01 in ln V), and the shape and atoms relaxed, in the same magnetic order, the pressure changes by +0.72 and −0.68 GPa, which is a bulk modulus of 69.7 GPa. Each 1% of volume changes a by 0.22% and c by 0.55%.", "The r²SCAN+U gap changes by +7 meV when squeezed and by −5 meV when stretched, so dE/d ln V is −0.56 eV and dE/dP is 8.1 meV per GPa.", "The least direct gap changes by +7 meV when squeezed and by −5 meV when stretched, so its dE/d ln V is −0.58 eV and its dE/dP is 8.3 meV per GPa.", "The integral of the spin density's size, which is 0.14 μB per atom, changes by −0.06% when squeezed and by +0.06% when stretched, so d ln m/d ln V is 0.06. The net moment doesn't change.", "A slope of under 1 eV in the volume is within the method's error, so even its sign is unsure.", "The remaining notes are on the crystal's structure and ground state.", "The magnetic order is undecided, since the lowest states are too close to rank with confidence."]}, "run_times": {"this_property": ["r²SCAN+U relaxation in a fixed cell, 11 runs (36 atoms, 108 k-points, spin-polarised): from 5.8 min (4 steps) to 14 min (9 steps) on 16 vCPUs (AMD EPYC), summing to 1.9 h.", "r²SCAN+U single point with band energies, 3 runs (36 atoms, 108 k-points, bands at 52 k-points, spin-polarised): 2.5 to 3.1 min each on 16 vCPUs (AMD EPYC), summing to 8.4 min.", "Together these used 33 vCPU-hours."]}}